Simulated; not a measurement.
{"formula": "CsTlInCl3", "space_group": "C2/m", "property": "Bader charges", "method": {"name": "r²SCAN+rVV10, with Bader's analysis of the density", "program": "our DFT code", "known_error": "In our tests on over 100 crystals, our DFT code's and VASP's mean charges of an element differed by 0.01 e in the median, and by about 0.3 e at most, in perchlorates, where our DFT code's match a calculation with all the electrons."}, "notes": ["A Bader charge is not an oxidation state: in a salt it's usually smaller, and in an alloy it also counts how the atoms share the space.", "Our own script averages the atoms' charges, and gives any maximum of the density on a bond between two like atoms of a non-metal or metalloid to those atoms.", "The values leave out spin–orbit coupling.", "The remaining notes are on the crystal's structure and ground state.", "Without spin–orbit coupling, the gap in r²SCAN+rVV10 of a halide of Tl or Pb is typically about 10% too narrow."], "structure": {"cell": {"a": 19.189, "b": 4.322, "c": 10.32, "beta": 110.13}, "sites": [["Cs", "4i", 0.1597, 0, 0.0726], ["Tl", "4i", 0.1509, 0, 0.537], ["In", "4i", 0.4939, 0, 0.6617], ["Cl", "4i", 0.0088, 0, 0.1742], ["Cl", "4i", 0.3121, 0, 0.6543], ["Cl", "4i", 0.3522, 0, 0.2105]], "relaxed_in": "r²SCAN+rVV10", "starting_structure": "a calculated one from the Alexandria database"}, "values": {"mean_charges_e": {"Cs": 0.86, "Tl": 0.67, "In": 0.72, "Cl": -0.75}, "mean_basin_volumes_Å3": {"Cs": 38.1, "Tl": 31.5, "In": 28.1, "Cl": 33.3}}, "ground_state": {"method": "r²SCAN+rVV10", "program": "our DFT code", "energy_above_hull_meV_per_atom": 82, "magnetic_order": "none"}, "run_times": {"this_property": ["Our DFT code, r²SCAN+rVV10 single point with Bader charges (12 atoms, 108 k-points): 11 s on 16 vCPUs (Intel Xeon)."]}}